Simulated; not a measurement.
{"formula": "Na3Cd2PdO6", "space_group": "C2/m", "property": "relaxed structure and formation energy", "method": {"name": "r²SCAN", "program": "dft", "known_error": "On oxides and halides in our tests, it missed measured formation enthalpies by 0.07 eV per atom and volumes by 1% on average. Its competing phases and elements may have used any of our builds. Put on one zero, their energies agreed within 0.13 meV per atom in nine of ten, but about one magnetic run in fifty ended in another state."}, "notes": ["A learned potential took the relaxation's first steps, and DFT finished it. No distortion of lower symmetry was looked for, except any that an order of spins or orbitals brings, so the crystal may be unstable against one.", "The hull is built from a list of measured and predicted phases of these elements, in the same method. Most of those were relaxed by a learned potential and then loosely by DFT, which in a few left the potential's cell as it was.", "In our tests the cohesive energies of 22 transition metals missed by 0.4 eV per atom on average, and a compound carries its elements' errors in proportion.", "The states at the Fermi level are averaged over about 0.1 eV.", "A label such as Na1 counts that element's sites, in the structure's order.", "The formation energy is relative to bcc Na, hcp Cd, fcc Pd (ferromagnetic in r²SCAN, unlike the real metal; the moments lower that metal by about 10 meV per Pd atom) and O₂ molecules.", "Our list of phases has no other structure of this formula, so none was compared.", "Without a U, r²SCAN can turn an insulating oxide or halide with moments into a metal.", "r²SCAN can give a metal moments that are too large, or that the real one lacks, and can choose the wrong order."], "values": {"formation_energy_eV_per_atom": -1.222, "energy_above_hull_meV_per_atom": 22, "cohesive_energy_eV_per_atom": 3.43, "band_gap_eV": 0.0, "states_at_fermi_level_per_eV_per_atom": 0.55, "unenhanced_sommerfeld_coefficient_mJ_per_K2_per_mol_of_atoms": 1.31, "density_g_per_cm3": 5.64, "volume_Å3_per_atom": 12.18, "magnetic_order": "ferromagnetic", "kind_of_order_is_decided_in_this_method": true, "net_moment_μB_per_formula_unit": 1.0, "dimensions_of_bonding": 3, "is_polar": false, "nearest_neighbours_Å": {"Pd–O": 2.01, "Cd–O": 2.29, "Na–O": 2.32}, "neighbours": {"Na1": "6 O (4 at 2.32 and 2 at 2.63 Å) [NaO₆ octahedron, uneven bonds, angles 77 to 103°]", "Na2": "6 O (2 at 2.34, 2 at 2.35 and 2 at 2.56 Å) [NaO₆ octahedron, angles 76 to 98°]", "Cd": "6 O (4 at 2.29 and 2 at 2.32 Å) [CdO₆ octahedron, angles 75 to 98°]", "Pd": "6 O (2 at 2.01 and 4 at 2.03 Å) [PdO₆ octahedron]", "O1": "1 Pd at 2.01 Å, 2 Cd at 2.29 Å and 3 Na (2 at 2.35 and 1 at 2.63 Å)", "O2": "1 Pd at 2.03 Å, 2 Cd at 2.29 and 2.32 Å and 3 Na (1 at 2.32, 1 at 2.34 and 1 at 2.56 Å)"}, "shortest_distances_of_other_pairs_Å": {"Na–Cd": 3.24, "Na–Pd": 3.24, "Cd–Pd": 3.24, "Na–Na": 3.25, "Cd–Cd": 3.25}, "lowest_mixture_of_other_formulas": [{"formula": "Na2PdO3", "space_group": "Fddd", "share_of_atoms": 0.5, "formation_energy_eV_per_atom": -1.252, "structure_is_by_analogy": true}, {"formula": "CdO", "space_group": "Fm-3m", "share_of_atoms": 0.333, "formation_energy_eV_per_atom": -1.257, "structure_is_from": "the Materials Project"}, {"formula": "Na2O2", "space_group": "P-62m", "share_of_atoms": 0.167, "formation_energy_eV_per_atom": -1.196, "structure_is_from": "the Materials Project"}], "energy_above_that_mixture_meV_per_atom": 22}, "structure": {"cell": {"a": 5.652, "b": 9.75, "c": 5.649, "beta": 110.07}, "sites": [["Na", "2a", 0, 0, 0], ["Na", "4g", 0, 0.3331, 0], ["Cd", "4h", 0, 0.1677, 0.5], ["Pd", "2d", 0, 0.5, 0.5], ["O", "4i", 0.2759, 0, 0.709], ["O", "8j", 0.2202, 0.3515, 0.718]], "relaxed_in": "r²SCAN", "before_relaxation": {"source": "a calculated one from the Alexandria database", "space_group": "C2/m", "cell": {"a": 5.751, "b": 9.928, "c": 5.746, "beta": 110.03}, "sites": [["Na", "2a", 0, 0, 0], ["Na", "4g", 0, 0.335, 0], ["Cd", "4h", 0, 0.1677, 0.5], ["Pd", "2d", 0, 0.5, 0.5], ["O", "4i", 0.2752, 0, 0.7083], ["O", "8j", 0.2198, 0.3517, 0.7175]]}}, "notes_on_the_results": {"notes": ["Through its 6 O, each Na shares edges with 6 Na, 4 Cd and 2 Pd, and corners with 4 Cd and 2 Pd. Through its 6 O, Cd shares edges with 6 Na, 3 Cd and 3 Pd, and corners with 6 Na. Through its 6 O, Pd shares edges with 6 Na and 6 Cd, and corners with 6 Na.", "Its Fermi level lies about 0.4 eV below a gap of about 1.7 eV, with 1 hole between them for every 12 atoms."]}, "run_times": {"relaxation_and_ground_state": ["The learned potential PET-MAD, first guess at the structure, which DFT may not use (12 atoms): 9 s on 4 vCPUs (Intel Xeon).", "r²SCAN single point, 2 runs (12 atoms): 10 s (192 k-points, light settings) and 16 s (4×4×4 k-mesh, spin-polarised) on 4 vCPUs (Intel Xeon).", "r²SCAN single point, 15 runs (spin-polarised): from 7 s (12 atoms, 192 k-points, light settings) to 60 s (24 atoms, 96 k-points, light settings) on 16 vCPUs, summing to 5.1 min.", "r²SCAN relaxation, 2 runs (spin-polarised, 6 steps): 13 s (12 atoms, 256 k-points) and 43 s (24 atoms, 147 k-points) on 16 vCPUs.", "r²SCAN single point with band energies, 3 runs (12 atoms, 648 k-points, spin-polarised): from 21 s (bands at 21 k-points) to 64 s (bands at 454 k-points) on 16 vCPUs, summing to 1.8 min.", "Together these used 2.1 vCPU-hours."]}}